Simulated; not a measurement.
{"formula": "Tl3NpSn2Te6", "space_group": "C2/m", "property": "altermagnetism and spin splitting", "method": {"name": "r²SCAN+rVV10", "program": "dft", "known_error": "Its classing of a given order agreed with a second analysis for all 137 antiferromagnets in our tests, so it is as sure as the calculated order and structure."}, "notes": ["These values belong to the calculated collinear order, which may well not be the real one, and another order would have others.", "The values leave out spin–orbit coupling.", "The remaining notes are on the crystal's structure and ground state.", "A partly filled 5f shell has several states in r²SCAN, and a calculation can end in one that is up to 0.1 eV per atom above the lowest, with another gap and another ranking of the magnetic orders. In our tests, r²SCAN's volumes for metals with moments on uranium, plutonium or americium ran from 6% too small to 15% too large.", "The moments on neptunium are the spins alone, without the orbital moment, which opposes the spin and is usually as large or larger. The real moments on neptunium, and their order, may be quite different, and in many such metals they vanish.", "r²SCAN+rVV10 can give a metal moments that are too large, or that the real one lacks, and can choose the wrong order."], "caution": "The crystal's structure or ground state is in some doubt; see the notes after the results.", "values": {"is_altermagnet": false, "largest_spin_moment_within_a_sphere_μB": 3.35}, "structure": {"cell": {"a": 7.766, "b": 13.428, "c": 8.241, "beta": 107.93}, "sites": [["Tl", "2a", 0, 0, 0], ["Tl", "4g", 0, 0.3306, 0], ["Np", "2d", 0, 0.5, 0.5], ["Sn", "4h", 0, 0.1661, 0.5], ["Te", "4i", 0.2469, 0, 0.7199], ["Te", "8j", 0.235, 0.3368, 0.7167]], "relaxed_in": "r²SCAN+rVV10", "starting_structure": "a calculated one from the Alexandria database"}, "ground_state": {"method": "r²SCAN+rVV10", "program": "dft", "energy_above_hull_meV_per_atom": 34, "magnetic_order": "antiferromagnetic", "kind_of_order_is_decided_in_this_method": false}, "notes_on_the_results": {"notes": ["In the calculated order, spins are opposed in 2/3 of the Np–Np pairs at 7.76 Å and in all at 8.24 Å. The real crystal's pattern can be another.", "It isn't an altermagnet, since a translation takes one spin's atoms to the other's, which makes the two spins' bands the same at every k-point. None of the orders that were searched is one.", "The remaining notes are on the crystal's structure and ground state.", "The magnetic order is undecided, since the orders that were compared may have ended in different structures or states.", "The ground state's Fermi level lies about 0.3 eV below a gap of about 0.3 eV, with 2 holes between them for every 24 atoms. DFT can miss strong correlation in the 5f bands of neptunium, so the real states at the Fermi level may be quite different."]}}